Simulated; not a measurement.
{"formula": "MgZnGa", "space_group": "C2/m", "property": "plasma frequency and Fermi velocity", "method": {"name": "r²SCAN", "program": "The DFT code and BoltzTraP2 26.3.1", "known_error": "In our tests on 28 metals, its plasma frequencies missed the measured ones by 13% in the median and were mostly too high, most of all in the magnets Fe and FeSn, at 1.7 and 2.6 times the measured."}, "notes": ["BoltzTraP2 interpolated the bands from 1411 irreducible k-points. The sums over the Fermi surface are at 300 K, without spin–orbit coupling. The plasma frequency is Drude's, unscreened. All electrons are taken to have one mean free path λ, which isn't calculated. Correlations that make electrons heavier are left out."], "structure": {"cell": {"a": 10.11, "b": 4.242, "c": 6.534, "beta": 131.62}, "sites": [["Mg", "4i", 0.0448, 0, 0.2963], ["Zn", "4i", 0.338, 0, 0.2935], ["Ga", "4i", 0.3369, 0, 0.8798]], "relaxed_in": "r²SCAN", "starting_structure": "a calculated one from the Alexandria database"}, "values": {"plasma_frequency_eV": 6.9, "rms_fermi_velocity_1e5_m_per_s": 10.8, "resistivity_times_mean_free_path_1e-16_ohm_m2": 11.8, "lowest_plasma_frequency_eV": 6.53, "highest_plasma_frequency_eV": 7.13, "resistivity_times_mean_free_path_along_best_axis_1e-16_ohm_m2": 11.2, "resistivity_times_mean_free_path_along_worst_axis_1e-16_ohm_m2": 13.1}, "ground_state": {"method": "r²SCAN", "program": "dft", "energy_above_hull_meV_per_atom": 37, "magnetic_order": "none"}, "notes_on_the_results": {"notes": ["The plasma frequency is 7.13 eV along a, 7.03 along b and 6.53 normal to the ab plane, with a root mean square of 6.90. On their own k-mesh, these sums have 0.27 states per eV and atom at the Fermi level.", "The resistivity times λ is 13.1 × 10⁻¹⁶ Ω m² at 3° from the normal to the ab plane and 11.2 across that direction, with a harmonic mean of 11.8."]}, "run_times": {"this_property": ["r²SCAN single point with band energies (6 atoms, 450 k-points, bands at 205 k-points): 19 s on 4 vCPUs (AMD EPYC).", "r²SCAN single point with band energies, 4 runs (6 atoms, 450 k-points): from 9 s (bands at 320 k-points) to 17 s (bands at 1,411 k-points) on 16 vCPUs (AMD EPYC), summing to 46 s.", "BoltzTraP2, band interpolation and Boltzmann transport, 3 runs (6 atoms, 4 bands): from 11 s (557 irreducible k-points) to 17 s (1,411 irreducible k-points) on 4 vCPUs (AMD EPYC), summing to 40 s.", "Together these used 16 vCPU-minutes."]}}